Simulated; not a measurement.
{"formula": "NaLaFeWO6", "space_group": "P2_1", "property": "pair of antisites", "of": {"defect": "La and Na on each other's sites", "charge": 0}, "method": {"name": "r²SCAN+U (U = 2.5 eV on Fe and 3 eV on W) supercell, relaxed in a fixed cell", "program": "dft", "known_error": "It wasn't checked against measurement; in our tests larger cells changed it by up to 0.52 eV, and may change it by more where the two atoms aren't neighbours or leave their sites."}, "notes": ["Two nearby atoms of unlike elements, from among Fe, La, Na and W, were exchanged in an antiferromagnetic supercell of 80 atoms that repeats every 11.1 Å, and all atoms were relaxed in the fixed cell.", "Only the neutral defect was calculated, though in a crystal with a gap a charged one may cost less.", "The values leave out spin–orbit coupling.", "The remaining notes are on the crystal's structure and ground state.", "In our tests on oxides, the gap in r²SCAN with a U missed measured ones by 0.5 eV on average, and was about as often too wide as too narrow.", "With spin–orbit coupling a gap in r²SCAN+U is usually too narrow, so it needn't be nearer the real one than the gap without.", "r²SCAN+U can choose the wrong magnetic order, or give one to a crystal that really has none."], "caution": "Some of these results are doubtful; see the notes after them.", "structure": {"cell": {"a": 5.594, "b": 5.629, "c": 7.818, "beta": 90.08}, "sites": [["Na", "2a", 0.2411, 0, 0.4997], ["La", "2a", 0.2555, 0.9378, -0.0006], ["Fe", "2a", 0.2506, 0.47, 0.2545], ["W", "2a", 0.2489, 0.4728, 0.7312], ["O", "2a", 0.0198, 0.777, 0.2804], ["O", "2a", 0.0629, 0.7508, 0.718], ["O", "2a", 0.1717, 0.4879, 0.9963], ["O", "2a", 0.3349, 0.4523, 0.507], ["O", "2a", 0.4556, 0.2117, 0.8018], ["O", "2a", 0.485, 0.1786, 0.1981]], "relaxed_in": "r²SCAN+U (U = 2.5 eV on Fe and 3 eV on W)", "starting_structure": "a calculated one from the Materials Project"}, "values": {"energy_to_exchange_two_nearby_atoms_eV": 0.88}, "ground_state": {"method": "r²SCAN+U", "program": "dft", "energy_above_hull_meV_per_atom": 0, "magnetic_order": "antiferromagnetic"}, "notes_on_the_results": {"notes": ["Those differ slightly, which adds to the error of any difference between the runs, and can by itself fail a check.", "The cheapest pair is La–Na (3.92 Å), whose exchange takes 0.88 eV.", "The mean distance to the atoms that were nearest to each site goes from 2.53 to 2.58 Å with Na on La's site (7 O, which end at 2.39 to 2.74 Å) and from 2.47 to 2.47 Å with La on Na's site (4 O).", "The crystal's gap in r²SCAN+U is 1.99 eV, and the swap leaves no level deep in it, and no free electrons or holes. Its empty levels lie down to about 0.2 eV under the conduction band.", "With a U, electrons can settle in several states. Those beside the swap weren't fully searched, and no start moved an electron between atoms, so a lower state may have been missed.", "A learned potential (PET-OMat) gave DFT its first guesses, and found no other low minimum by pushing the atoms around this pair, leaving aside any in which it goes back. Also relaxed: Fe–Na (3.43 Å), 0.45 eV higher; Fe–Na (3.27 Å), 0.60 eV higher; Fe–Na (3.55 Å), 0.61 eV higher; Fe–Na (3.36 Å), 0.63 eV higher; Fe–W (3.73 Å), 0.97 eV higher; Fe–W (3.96 Å), 1.32 eV higher; Fe–La (3.60 Å), 1.69 eV higher. Further pairs were relaxed only with that potential, which puts Fe–W (3.98 Å), Fe–La (3.46 Å), Fe–La (3.30 Å) and 10 more higher, though it can misrank them.", "The remaining notes are on the crystal's structure and ground state.", "The lowest calculated mixture of competing phases rests on the fitted energy of Fe, with which that metal's compounds are usually off by 0.1 eV for each of its atoms, and seldom by over 0.3. Alloys and other metal-rich compounds of Fe are left out in r²SCAN+U, and one of them might lower the mixture.", "The ground state's band edges weren't searched for again with spin–orbit coupling, so its gap with that may be too wide."]}, "run_times": {"this_property": ["The learned potential PET-OMat, relaxations of a supercell with an antisite pair (80 atoms, 21 defect positions): 3.7 min on 16 vCPUs (Intel Xeon).", "r²SCAN+U relaxation in a fixed cell, 10 runs (80 atoms, 9 k-points, spin-polarised): from 2.5 min (5 steps) to 7.3 min (11 steps) on 16 vCPUs, summing to 46 min.", "r²SCAN+U single point, 7 runs (80 atoms, 9 k-points, spin-polarised): 24 to 30 min each on 16 vCPUs, summing to 3.1 h.", "r²SCAN+U single point, 7 runs (spin-polarised): from 16 s (40 atoms, 18 k-points) to 5.0 min (80 atoms, 9 k-points) on 16 vCPUs, summing to 15 min.", "Together these used 67 vCPU-hours.", "Its runs, timed or not, include those on the perfect crystal."]}}